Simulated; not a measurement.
{"formula": "CaH4As2O8", "space_group": "P-1", "property": "effective masses", "method": {"name": "r²SCAN without spin–orbit coupling or phonons, as the bare bands' conductivity masses, averaged over each edge's carriers at 300 K", "program": "The DFT code and BoltzTraP2 26.3.1", "known_error": "We have no test on bands as narrow as its holes', whose masses depend strongly on the functional, and whose real carriers often hop as small polarons, while in our tests the electrons' masses of 12 semiconductors were 8% off HSE06's."}, "notes": ["A carrier's mass is the harmonic mean over directions.", "The distance to the next band is the least at one k-point, among the states within 0.1 eV of the edge.", "Coordinates of k are in the reciprocal axes of the conventional cell.", "The remaining notes are on the crystal's structure and ground state.", "The gap in r²SCAN is typically 20 to 30% too narrow, by our tests."], "values": {"electron_mass_mₑ": 0.52, "electron_masses_by_direction_mₑ": {"at 14° from the normal to the ac plane": 0.51, "at 2° from c": 0.52, "at 4° from the normal to the bc plane": 0.53}, "electron_density_of_states_mass_mₑ": 0.51, "effective_density_of_conduction_states_at_300_K_per_cm3": 9.1e+18, "conduction_bottom_at": "Γ", "distance_to_the_next_conduction_band_eV": 1.64, "hole_mass_mₑ": 12, "hole_masses_by_direction_mₑ": {"at 6° from [1−10]": 7.7, "at 26° from [110]": 16, "at 8° from c": 20}, "hole_density_of_states_mass_mₑ": 13, "effective_density_of_valence_states_at_300_K_per_cm3": 1.2e+21, "valence_top_at": "zone-boundary point k = (0, 0.5, −0.5)", "distance_to_the_next_valence_band_eV": 0.0}, "structure": {"cell": {"a": 5.724, "b": 7.681, "c": 8.545, "alpha": 110.28, "beta": 109.77, "gamma": 92.68}, "sites": [["Ca", "2i", 0.1866, 0.8116, 0.4163], ["H", "1a", 0, 0, 0], ["H", "1h", 0.5, 0.5, 0.5], ["H", "2i", 0.1401, 0.6056, 0.7614], ["H", "2i", 0.2243, 0.4841, 0.0085], ["H", "2i", 0.4227, 0.1766, 0.0691], ["As", "2i", 0.1704, 0.2326, 0.3135], ["As", "2i", 0.4851, 0.239, 0.8427], ["O", "2i", 0.0251, 0.0924, 0.3759], ["O", "2i", 0.0327, 0.4331, 0.3284], ["O", "2i", 0.1607, 0.1361, 0.1012], ["O", "2i", 0.2201, 0.3248, 0.8131], ["O", "2i", 0.2616, 0.5987, 0.1206], ["O", "2i", 0.4237, 0.7908, 0.9539], ["O", "2i", 0.4714, 0.3325, 0.4564], ["O", "2i", 0.497, 0.9405, 0.3267]], "relaxed_in": "r²SCAN", "starting_structure": "a measured one from the Crystallography Open Database"}, "ground_state": {"method": "r²SCAN", "program": "dft", "energy_above_hull_meV_per_atom": 23, "magnetic_order": "none"}, "run_times": {"this_property": ["r²SCAN single point with band energies, 5 runs (30 atoms, 36 k-points): from 17 s (bands at 88 k-points) to 38 s (bands at 307 k-points) on 16 vCPUs (AMD EPYC), summing to 2.1 min.", "BoltzTraP2, band interpolation and Boltzmann transport (30 atoms, 10 bands, 586 irreducible k-points): 8 s on 4 vCPUs (AMD EPYC).", "Together these used 34 vCPU-minutes."]}}